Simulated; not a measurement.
{"formula": "SrIr3Ge2", "space_group": "P6/mmm", "property": "relaxed structure and formation energy", "method": {"name": "r²SCAN", "program": "our DFT code", "known_error": "On alloys and other crystals with few anions or none in our tests, it missed measured formation enthalpies by 0.05 eV per atom and volumes by 1.5% on average. Its competing phases and elements may have used any of our builds. Put on one zero, their energies agreed within 0.13 meV per atom in nine of ten, but about one magnetic run in fifty ended in another state."}, "notes": ["A learned potential took the relaxation's first steps, and DFT finished it. No distortion of lower symmetry was looked for, except any that an order of spins or orbitals brings, so the crystal may be unstable against one.", "The values with spin–orbit coupling rest on a further run, with no atom moved. All the others leave it out. In our tests on six compounds, our DFT code and VASP differed by 0.01 eV per atom on average in the coupling's effect on the formation energy.", "The hull is built from a list of measured and predicted phases of these elements, in the same method. Most of those were relaxed by a learned potential and then loosely by DFT, which in a few left the potential's cell as it was.", "In our tests the cohesive energies of 22 transition metals missed by 0.4 eV per atom on average, and a compound carries its elements' errors in proportion.", "The states at the Fermi level are averaged over about 0.1 eV.", "The formation energy is relative to fcc Sr (ferromagnetic in r²SCAN, unlike the real metal; the moments lower that metal by about 8 meV per Sr atom), fcc Ir and diamond Ge.", "Our list of phases has no other structure of this formula, so none was compared."], "values": {"formation_energy_eV_per_atom": -0.556, "energy_above_hull_meV_per_atom": 45, "cohesive_energy_eV_per_atom": 5.71, "band_gap_eV": 0.0, "states_at_fermi_level_per_eV_per_atom": 0.39, "unenhanced_sommerfeld_coefficient_mJ_per_K2_per_mol_of_atoms": 0.92, "density_g_per_cm3": 12.63, "volume_Å3_per_atom": 17.74, "magnetic_order": "none", "formation_energy_with_spin_orbit_eV_per_atom": -0.534, "band_gap_with_spin_orbit_eV": 0.0, "states_at_fermi_level_with_spin_orbit_per_eV_per_atom": 0.37, "dimensions_of_bonding": 3, "is_polar": false, "nearest_neighbours_Å": {"Ir–Ge": 2.5, "Sr–Ge": 3.3}, "neighbours": {"Sr": "6 Ge at 3.30 Å, 12 Ir at 3.42 Å and 2 Sr at 3.77 Å", "Ir": "4 Ge at 2.50 Å, 4 Ir at 2.86 Å and 4 Sr at 3.42 Å", "Ge": "6 Ir at 2.50 Å, 3 Sr at 3.30 Å and 3 Ge at 3.30 Å"}, "lowest_mixture_of_other_formulas": [{"formula": "SrIr2Ge2", "space_group": "I4/mmm", "share_of_atoms": 0.833, "formation_energy_eV_per_atom": -0.721, "structure_is_from": "the Materials Project"}, {"formula": "Ir", "share_of_atoms": 0.167}], "energy_above_that_mixture_meV_per_atom": 45}, "structure": {"cell": {"a": 5.711, "c": 3.767}, "sites": [["Sr", "1a", 0, 0, 0], ["Ir", "3g", 0.5, 0, 0.5], ["Ge", "2c", "1/3", "2/3", 0]], "relaxed_in": "r²SCAN", "before_relaxation": {"source": "a calculated one from the Alexandria database", "space_group": "P6/mmm", "cell": {"a": 5.747, "c": 3.819}, "sites": [["Sr", "1a", 0, 0, 0], ["Ir", "3g", 0.5, 0, 0.5], ["Ge", "2c", "1/3", "2/3", 0]]}}, "notes_on_the_results": {"notes": ["The relaxed crystal is itself among the listed phases, one from Alexandria.", "No lower state came from starting with parallel spins."]}, "run_times": {"relaxation_and_ground_state": ["The learned potential PET-MAD, first guess at the structure, which DFT may not use (6 atoms): 13 s on 4 vCPUs (AMD EPYC).", "Our DFT code, r²SCAN single point, 5 runs (6 atoms): from 6 s (360 k-points, light settings) to 12 s (360 k-points, spin-polarised, light settings) on 4 vCPUs (AMD EPYC), summing to 48 s.", "Our DFT code, r²SCAN relaxation (6 atoms, 490 k-points, 5 steps): 14 s on 4 vCPUs (AMD EPYC).", "Our DFT code, r²SCAN single point with band energies (6 atoms, 539 k-points, bands at 185 k-points): 18 s on 4 vCPUs (AMD EPYC).", "Our DFT code, r²SCAN single point with density of states (6 atoms, 200 k-points, 1,600-point k-mesh for the density of states): 10 s on 4 vCPUs (AMD EPYC).", "Our DFT code, r²SCAN+SOC single point with density of states (6 atoms, 200 k-points, 1,600-point k-mesh for the density of states): 15 s on 16 vCPUs (AMD EPYC).", "Together these used 11 vCPU-minutes."]}}